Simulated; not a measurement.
{"formula": "Tb3Al", "space_group": "Pm-3m", "property": "Bader charges", "method": {"name": "r²SCAN, with Bader's analysis of the density", "program": "our DFT code", "known_error": "In our tests on ten compounds of lanthanides with 4f in the core, our DFT code's charge on the lanthanide was 0.03 to 0.08 e higher than VASP's, and no other element's differed by more."}, "notes": ["A Bader charge is not an oxidation state: in a salt it's usually smaller, and in an alloy it also counts how the atoms share the space.", "Our own script averages the atoms' charges, and gives any maximum of the density on a bond between two like atoms of a non-metal or metalloid to those atoms.", "Electrons between the atoms, as in an electride, count as an atom's unless the density has a maximum there.", "The remaining notes are on the crystal's structure and ground state.", "A real form can lie above another if it is made at high pressure or temperature. DFT can also misrank two forms, as r²SCAN puts rutile above anatase, and hcp Co above bcc.", "Tb is calculated as trivalent, with its 4f electrons held in the core, so their moment and levels are left out. Its PAW file is pslibrary's, regenerated with an added f projector that was set by agreement with VASP."], "caution": "The crystal's structure or ground state is in some doubt; see the notes after the results.", "values": {"mean_charges_e": {"Tb": 0.63, "Al": -1.89}, "mean_basin_volumes_Å3": {"Tb": 24.0, "Al": 35.7}}, "structure": {"cell": {"a": 4.756}, "sites": [["Tb", "3c", 0, 0.5, 0.5], ["Al", "1a", 0, 0, 0]], "relaxed_in": "r²SCAN", "starting_structure": "a calculated one from the Materials Project"}, "ground_state": {"method": "r²SCAN", "program": "our DFT code", "energy_above_hull_meV_per_atom": 29, "magnetic_order_without_4f_moments": "ferromagnetic", "kind_of_order_is_decided_in_this_method": false}, "notes_on_the_results": {"notes": ["The remaining notes are on the crystal's structure and ground state.", "Another structure of this formula, one built by analogy with a form of Ce₃Al, in space group P6_3/mmc, lies 19 meV per atom below the crystal.", "The magnetic order is undecided, since the lowest states are too close to rank with confidence. DFT often gives a metal weak moments, outside its 4f shells, that the real one lacks, so this one's may not be real.", "Its lanthanide's own metal may have a lower magnetic order or stacking than we have counted, which could raise the energy above the hull slightly."]}, "run_times": {"this_property": ["Our DFT code, r²SCAN single point with Bader charges (4 atoms, 2,048 k-points, spin-polarised): 27 s on 4 vCPUs (AMD EPYC)."]}}